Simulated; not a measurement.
{"formula": "NiCr7O12", "space_group": "R3c", "property": "electric field gradients and quadrupole couplings", "method": {"name": "r²SCAN+U (U = 2.4 eV on Ni and 1 eV on Cr)", "program": "our DFT code", "known_error": "In our tests on 74 crystals, none a known magnet or with a U, 83 quadrupole couplings lay typically 10% from the measured ones, but small ones can be far off, and in four salts with nearly degenerate d orbitals Fe's Mössbauer splittings were mostly 1.6 to 3 times too large."}, "notes": ["The gradients are for atoms at rest. Vzz is the tensor's principal value of largest size. A coupling is the size of eQVzz/h, for the isotope's tabulated quadrupole moment Q (Stone, IAEA, INDC(NDS)-0833, 2021). A site's number counts its element's sites in the structure's order.", "The gradient at Ni is less sure than the known error says. In our repeats of gradients over 0.3 × 10²¹ V/m² that passed our other checks, our DFT code's and VASP's sizes differed by over a quarter at 17 of 48 sites of Ni and 12 of 44 of Ir, against 4% of all others.", "The remaining notes are on the crystal's structure and ground state.", "r²SCAN+U can choose the wrong magnetic order, or give one to a crystal that really has none."], "caution": "Some of these results are doubtful; see the notes after them.", "values": {"sites": {"Ni": {"Vzz_1e21_V_per_m2": 3.95, "asymmetry": 0.75, "isotope": "61Ni", "quadrupole_coupling_size_MHz": 15.5, "highest_NQR_line_MHz": 8.44}, "Cr1": {"Vzz_1e21_V_per_m2": -0.89, "asymmetry": 0.59, "isotope": "53Cr", "quadrupole_coupling_size_MHz": 3.24, "highest_NQR_line_MHz": 1.71}, "Cr2": {"Vzz_1e21_V_per_m2": -2.58, "asymmetry": 0.07, "isotope": "53Cr", "quadrupole_coupling_size_MHz": 9.36, "highest_NQR_line_MHz": 4.69}, "Cr3": {"Vzz_1e21_V_per_m2": -2.03, "asymmetry": 0.25, "isotope": "53Cr", "quadrupole_coupling_size_MHz": 7.38, "highest_NQR_line_MHz": 3.73}, "O1": {"Vzz_1e21_V_per_m2": -4.44, "asymmetry": 0.32, "isotope": "17O", "quadrupole_coupling_size_MHz": 2.75, "highest_NQR_line_MHz": 0.809}, "O2": {"Vzz_1e21_V_per_m2": -4.97, "asymmetry": 0.41, "isotope": "17O", "quadrupole_coupling_size_MHz": 3.08, "highest_NQR_line_MHz": 0.896}, "O3": {"Vzz_1e21_V_per_m2": -4.43, "asymmetry": 0.35, "isotope": "17O", "quadrupole_coupling_size_MHz": 2.74, "highest_NQR_line_MHz": 0.803}, "O4": {"Vzz_1e21_V_per_m2": -4.43, "asymmetry": 0.33, "isotope": "17O", "quadrupole_coupling_size_MHz": 2.74, "highest_NQR_line_MHz": 0.805}}}, "structure": {"cell": {"a": 9.932, "c": 13.57}, "sites": [["Ni", "6a", 0, 0, 0.0003], ["Cr", "6a", 0, 0, 0.1974], ["Cr", "18b", 0.0003, 0.5009, 0.0039], ["Cr", "18b", 0.0012, 0.5001, 0.7004], ["O", "18b", 0.0004, 0.3471, 0.6023], ["O", "18b", 0.0142, 0.1856, 0.4342], ["O", "18b", 0.1551, -0.0015, 0.1042], ["O", "18b", 0.1681, 0.4867, 0.4352]], "relaxed_in": "r²SCAN+U (U = 2.4 eV on Ni and 1 eV on Cr)", "starting_structure": "a calculated one from the Open Quantum Materials Database"}, "ground_state": {"method": "r²SCAN+U", "program": "our DFT code", "energy_above_hull_meV_per_atom": 23, "magnetic_order": "ferrimagnetic", "kind_of_order_is_decided_in_this_method": false}, "notes_on_the_results": {"notes": ["By Löwdin's projections, O1's p orbital along the axis of Vzz holds 1.75 electrons, and the two across it 1.65 each on average; O2's p orbital along the axis of Vzz holds 1.76 electrons, and the two across it 1.65 each on average; O4's p orbital along the axis of Vzz holds 1.75 electrons, and the two across it 1.65 each on average. These counts move charge from anions to cations, so they compare only between sites with like neighbours, and to about 0.03 electron. In our tests an imbalance of under 0.2 electron followed the gradient poorly.", "At Ni, Cr1, Cr2 and Cr3, a coarser mesh of k-points may change the gradient by up to a quarter, or by 0.04 × 10²¹ V/m² where it is small.", "The gradients are those of the magnetic state, whose order, uneven filling of the orbitals or slight distortion can give a site a gradient or an asymmetry that the structure's symmetry forbids. Where it makes a site's atoms differ, the largest is given. Vzz runs from −4.44 to −4.15 at O1, from −4.97 to −3.99 at O2, from −4.43 to +4.00 at O3, from −4.43 to −3.95 at O4, from −2.25 to +3.95 at Ni, from −0.89 to +0.88 at Cr1, from −2.58 to +1.64 at Cr2 and from −2.03 to +1.24 at Cr3. An NQR line leaves out the hyperfine field of that order, which would split it.", "The remaining notes are on the crystal's structure and ground state.", "The magnetic order is undecided, since the lowest states are too close to rank with confidence.", "In its magnetic order, a distortion shifts atoms by up to 0.03 Å, which is averaged out in the structure that is given.", "The electrons with a U may settle in several states, and this is the lowest that a search found in this cell.", "The ground state's Fermi level lies about 0.2 eV below a gap of about 2.4 eV, with 2 holes between them for every 40 atoms. A functional without exact exchange, or a high symmetry, can spread out a carrier that the real crystal traps.", "The crystal comes out as a metal with its U, which suits insulators: a U favours moments, and an order of charges or orbitals that would open a gap can be missed."]}, "run_times": {"this_property": ["Our DFT code, r²SCAN+U single point with electric field gradients, 2 runs (40 atoms, spin-polarised): 8.5 min (144 k-points) and 35 min (280 k-points) on 16 vCPUs (Intel Xeon).", "Our DFT code, r²SCAN+U single point (40 atoms, 256 k-points, spin-polarised): 11 min on 32 vCPUs (Intel Xeon).", "Together these used 18 vCPU-hours."]}}